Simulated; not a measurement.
{"series": "Al(acac)I2* (acac is acetylacetonate, C5H7O2), on the clean faces of conductors", "what_changes": "the face", "about": "These values are gathered from the members' own records, and the series may have further members that aren't given here. A pair of members is compared in the methods that have both. The methods disagree on it if two put it in opposite orders, each by more than any stated margin, and it's otherwise too close to tell if one is within that margin. Signs are counted likewise. A percentage is null where the mean size is within the margin. Agreement between methods doesn't show that they're right.", "quantities": [{"quantity": "the energy of Al(acac)I2(g) → Al(acac)I2*, in eV", "methods_and_checks": ["Plane-wave PAW DFT. rev-vdW-DF2 made the structures and vibrations, from starts that learned potentials proposed, and r²SCAN+rVV10, optB88-vdW and RPBE are single points on those structures. optB88-vdW is close kin to rev-vdW-DF2, so their agreement shows little, and RPBE has no dispersion, so it binds large fragments too weakly. A star marks what is adsorbed. Each fragment is alone in its cell on a clean face, where a film that grows is crowded and rough. Energies are electronic, with no zero-point energy unless they say so. Against 9 binding energies of H, O and small molecules on Ru, Rh and Ir, derived from measurements, the mean absolute error was 0.33 eV (29% of the mean size) in rev-vdW-DF2, 0.49 (43%) in r²SCAN+rVV10, 0.33 (29%) in optB88-vdW and 0.29 (25%) in RPBE. In rev-vdW-DF2, all of them were too strong. RPBE's error is mostly that of NH₃ and two alkanes, which it binds too weakly or not at all. In rev-vdW-DF2, 7 differences between them of over 0.2 eV (0.61 on average) were 25% off, and 100% had the right sign. So rev-vdW-DF2 missed our pass mark (0.2 eV and 25%, with differences under 50% off and 85% right in sign). Trends between faces are barely tested. No measured case had a halogen, a precursor or a large ligand, or was on Mo or a compound. In all 26 whole reactions that were checked against tabulated enthalpies (of metal halides, carbonyls and RuO₄), all four methods put the way from the gaseous precursor to the film too far uphill, by a mean 1.6 to 1.9 eV a molecule (47% to 57% of the mean size). Their spread doesn't show this error, and how it's shared among the steps is unknown."], "members": [{"member": "Al₃Sc(111)", "rev-vdW-DF2": -2.33, "r²SCAN+rVV10": -2.29, "optB88-vdW": -2.44, "RPBE": -0.06}, {"member": "CoAl(110)", "note": "In DFT 1 of its 4 starts didn't stay whole, and the lowest of those became Al(acac)I* + I*, so this minimum may be a high and short-lived one, whose energy is no guide to how strongly the face binds it.", "rev-vdW-DF2": -3.38, "r²SCAN+rVV10": -3.74, "optB88-vdW": -3.24, "RPBE": -1.71}, {"member": "IrAl(110)", "note": "In DFT 2 of its 4 starts didn't stay whole, and the lowest of those became Al(acac)I* + I*, so this minimum may be a high and short-lived one, whose energy is no guide to how strongly the face binds it.", "rev-vdW-DF2": -2.47, "r²SCAN+rVV10": -2.87, "optB88-vdW": -2.31, "RPBE": -0.01}, {"member": "NiAl(100)", "rev-vdW-DF2": -3.75, "r²SCAN+rVV10": -4.04, "optB88-vdW": -3.88, "RPBE": -1.71}, {"member": "NiAl(110)", "rev-vdW-DF2": -1.07, "r²SCAN+rVV10": -1.36, "optB88-vdW": -1.09, "RPBE": 1.37}, {"member": "Ni₂Al₃(10-11)", "note": "In DFT 1 of its 4 starts didn't stay whole, and the lowest of those became Al(acac)I* + I*, so this minimum may be a high and short-lived one, whose energy is no guide to how strongly the face binds it.", "rev-vdW-DF2": -2.9, "r²SCAN+rVV10": -3.1, "optB88-vdW": -3.02, "RPBE": -0.91}, {"member": "RhAl(110)", "note": "In DFT 1 of its 3 starts didn't stay whole, and the lowest of those became Al(acac)I* + I*, so this minimum may be a high and short-lived one, whose energy is no guide to how strongly the face binds it.", "rev-vdW-DF2": -3.1, "r²SCAN+rVV10": -3.46, "optB88-vdW": -2.99, "RPBE": -1.47}, {"member": "η₂-CuAl(001)", "note": "In DFT 1 of its 4 starts didn't stay whole, and the lowest of those became Al(acac)I* + I*, so this minimum may be a high and short-lived one, whose energy is no guide to how strongly the face binds it.", "rev-vdW-DF2": -2.37, "r²SCAN+rVV10": -2.51, "optB88-vdW": -2.6, "RPBE": -0.4}, {"member": "θ-CuAl₂(001)", "rev-vdW-DF2": -2.28, "r²SCAN+rVV10": -2.29, "optB88-vdW": -2.47, "RPBE": -0.49}, {"member": "θ-CuAl₂(101)", "note": "In DFT 3 of its 5 starts didn't stay whole, and the lowest of those became Al(acac)I* + I*, so this minimum may be a high and short-lived one, whose energy is no guide to how strongly the face binds it.", "rev-vdW-DF2": -1.16, "r²SCAN+rVV10": -1.27, "optB88-vdW": -1.31, "RPBE": 0.75}]}]}